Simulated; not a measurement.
{"formula": "BaRu2Xe5F22", "space_group": "Fmmm", "property": "band gap", "method": {"name": "HSE06, without phonons or spin–orbit coupling", "program": "dft", "known_error": "In our one test on a magnet of a 4d or 5d metal HSE06's gap was about 2 eV wider than the measured one, and in 44 magnetic insulators of 3d metals it missed by 0.7 eV on average."}, "notes": ["The least direct gap is taken within one spin.", "Excitations within a partly filled d shell can absorb light far below this gap.", "Spin–orbit coupling, which is left out, may change this gap.", "Coordinates of k are in the reciprocal axes of the conventional cell.", "The remaining notes are on the crystal's structure and ground state.", "The magnetic orders were compared without spin–orbit coupling, which is strong on Ru, and can change which is lowest.", "r²SCAN can choose the wrong magnetic order, or give one to a crystal that really has none."], "caution": "The crystal's structure or ground state is in some doubt; see the notes after the results.", "structure": {"cell": {"a": 12.15, "b": 13.731, "c": 13.65}, "sites": [["Ba", "4a", 0, 0, 0], ["Ru", "8d", 0.25, 0, 0.25], ["Xe", "4b", 0, 0, 0.5], ["Xe", "8c", 0, 0.25, 0.25], ["Xe", "8e", 0.25, 0.25, 0], ["F", "8h", 0, 0.3539, 0], ["F", "16m", 0, 0.1784, 0.121], ["F", "16n", 0.1232, 0, 0.1717], ["F", "16o", 0.1857, 0.1149, 0], ["F", "32p", 0.1862, 0.0961, 0.3279]], "relaxed_in": "r²SCAN", "starting_structure": "a calculated one from the Materials Project"}, "values": {"band_gap_eV": 3.36, "gap_type": "between opposite spins", "valence_top_at": "zone-boundary point k = (0, 0, 1)", "conduction_bottom_at": "zone-boundary point k = (0, 1, 0)", "least_direct_gap_eV": 3.38, "least_direct_gap_at": "Γ", "band_gap_with_spin_orbit_eV": null}, "ground_state": {"method": "r²SCAN", "program": "dft", "energy_above_hull_meV_per_atom": 0, "band_gap_eV": 2.07, "band_gap_with_spin_orbit_eV": 2.01, "magnetic_order": "ferromagnetic", "kind_of_order_is_decided_in_this_method": false}, "notes_on_the_results": {"notes": ["The valence top is in the majority spin, and the conduction bottom in the other.", "HSE06 with spin–orbit coupling isn't set up here for magnets. The change that the coupling makes in r²SCAN would leave a gap of 3.30 eV, but what it does to this partly filled shell there needn't hold in HSE06.", "The remaining notes are on the crystal's structure and ground state.", "The magnetic order is undecided, since the lowest states are too close to rank with confidence.", "The gap depends on the order: in r²SCAN and on the same k-points, another state, with opposed spins and no net moment, has a gap that is 0.06 eV wider."]}, "run_times": {"this_property": ["HSE06 single point with band energies (30 atoms, 16 k-points, bands at 1 k-point, spin-polarised): 88 s on 16 vCPUs (AMD EPYC)."]}}